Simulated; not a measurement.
{"conductor": "Mo (bcc)", "boundary": "Σ13 (510)[001] symmetric tilt boundary", "disorientation_deg": 22.6, "guest": "Ru", "series": ["The resistance that guests add to the Σ13 (510)[001] symmetric tilt boundary of Mo (bcc)", "The resistance that Ru adds to conductors' grain boundaries"], "method": "Landauer transmission at zero bias between two semi-infinite perfect crystals, from plane-wave PAW DFT in our DFT code, in r²SCAN, PBEsol and LAK (the meta-GGA of Lebeda, Aschebrock and Kümmel), all on one structure. The junction's potential comes from a slab of 80 atoms, with about 15 Å or more of each crystal, k-points that span 38 Å or more, a Gaussian smearing of 0.1 eV and no search for lower electronic states. Each crystal's potential comes from a bulk run of its own. The plane waves fade out smoothly around 450 eV in r²SCAN, 360 eV in PBEsol and 570 eV in LAK. The conductance per area, G, is averaged over the electrons' energies at 300 K, with the atoms at rest, and is summed over 1,209 inequivalent k-points in r²SCAN, which the program refined. With G₁ and G₂ the perfect crystals' ballistic conductances, the specific resistance is 1/G − (1/G₁ + 1/G₂)/2, a formula that takes the arriving electrons' directions to be randomised. 1 fΩ m² is 10⁻¹⁵ Ω m². Those sizes and methods are of the cell with 3.95 guests per nm². The clean boundary has the same cutoffs, in its own repeat.", "structure_found_by": "The clean boundary is flat, ordered and at 0 K. 3,068 trials on interatomic potentials, ranked by the learned potential PET-MAD, proposed its forms. r²SCAN relaxed the best in a periodic bicrystal, whose boundaries are about 13 Å apart, and this is the lowest that ended soundly, or the simplest that ties with it. It was then set between two perfect crystals at r²SCAN's lattice, which were held at the offset of that bicrystal's grains, and r²SCAN relaxed the 20 Å between them again, in a slab with about 7 Å or more of each. At 1.32 guests per nm², a learned potential proposed the guest's sites, r²SCAN relaxed 7 of them, and the lowest sound one was taken. Each denser cell starts from that site in a smaller repeat, with no new search, so it needn't be the lowest form at its coverage, and whether it would form wasn't calculated. Every cell was relaxed as a bicrystal with guests at one of its two boundaries, whose grains could part and slide, and then between perfect crystals as the clean one was. The guests are an ordered array, and not a random one. The dilute guest had no moment over 0.1 μB, so no cell has spin.", "tests": "On 15 ordered grain boundaries in 11 conductors, 25 Å of each crystal in the slab changed the resistance by at most 0.5%. Relaxing a region about 10 Å thicker around each of those boundaries changed its resistance by at most 2%. As a second code, SIESTA with TBtrans repeated 200 of our smaller ordered boundaries in PBEsol, on the same structures and by the same formula. Of those, 95 had a guest, and 183 were drawn at random. It gave no result on 2 more. Our DFT code's whole resistance differed from SIESTA's by a median 1.3%, and by at most 20%. In seven null tests, in which the guest was the host's own atom in a shaken supercell, the resistance came within 1.5% of the clean boundary's, and our margin for a real change is twice that. Without the refined run, what the guests add in the main method moved by a median 0.2% of the clean boundary's resistance, and by at most 3%, in 51 cells of 19 cases. A null test at copper's coherent twin was then 3.6% off, so without that run the margin is 7% at a boundary that reflects under a tenth.", "lab_check": "We found no usable measurement of what a known amount of an impurity adds to a boundary's resistance. On elemental metals' clean boundaries this method missed its lab check, as in earlier studies, since real polycrystals resisted up to several times as much.", "the_dilute_site": {"about": "In r²SCAN, PBEsol and RPBE, on r²SCAN's structures, scaled to each method's lattice, at a fixed length and at 0 K. A negative energy favours the boundary over the guest's lowest site in the bulk. In 20 tests, twice the area moved such an energy by about 0.04 eV on average (3 to 6% of the mean size), and by 0.2 eV at most. The lab check above isn't of these energies.", "sort": "in place of Mo", "distance_from_the_boundary's_plane_A": 1.34, "segregation_energy_eV": {"r²SCAN": -0.91, "PBEsol": -0.82, "RPBE": -0.81}}, "by_coverage": [{"guests_per_nm2": 1.32, "guests'_spacing_along_their_rows_and_between_those_A": [9.3, 8.1], "doubts": ["Some of these results are doubtful; see the notes after them."], "results": {"r²SCAN": {"specific_resistance_fOhm_m2": 0.584, "conductance_per_fOhm_m2": 0.7169, "perfect_crystal's_ballistic_conductance_per_fOhm_m2": 1.23, "percent_of_channels_reflected": 41.9, "program's_estimate_of_the_k_sum's_error_in_the_conductance_percent": 0.8}, "PBEsol": {"specific_resistance_fOhm_m2": 0.564, "conductance_per_fOhm_m2": 0.7408, "perfect_crystal's_ballistic_conductance_per_fOhm_m2": 1.27, "percent_of_channels_reflected": 41.8, "program's_estimate_of_the_k_sum's_error_in_the_conductance_percent": 0.8}, "LAK": {"specific_resistance_fOhm_m2": 0.61, "conductance_per_fOhm_m2": 0.69, "perfect_crystal's_ballistic_conductance_per_fOhm_m2": 1.19, "percent_of_channels_reflected": 42.1, "program's_estimate_of_the_k_sum's_error_in_the_conductance_percent": 0.7}}, "clean_boundary's_specific_resistance_fOhm_m2": {"r²SCAN": 0.588, "PBEsol": 0.56, "LAK": 0.625}, "added_resistance_fOhm_m2": {"r²SCAN": -0.004, "PBEsol": 0.003, "LAK": -0.015}, "added_as_percent_of_the_clean": {"r²SCAN": -1, "PBEsol": 1, "LAK": -2}, "agreement": "The change is within our margin of 3% in every method.", "in_r²SCAN": {"guest's_neighbours_within_1.25_times_its_shortest_bonds_A": {"Mo": [2.52, 2.58, 2.58, 2.61, 2.61, 2.75, 2.75, 2.88, 3.13, 3.13, 3.17]}, "widening_over_the_clean_boundary_A": -0.02, "grains'_slide_from_the_start_A": 0.02, "largest_change_in_a_distance_under_3.5_A_from_the_start_A": 0.01, "guest's_Bader_charge_e": -0.89}, "notes_on_the_results": {"doubts": ["In r²SCAN and PBEsol and LAK this cell or the clean one lacks the second, refined self-consistent run, so their difference is less sure."]}}, {"guests_per_nm2": 3.95, "guests'_spacing_along_their_rows_and_between_those_A": [3.2, 8.0], "doubts": ["Some of these results are doubtful; see the notes after them."], "results": {"r²SCAN": {"specific_resistance_fOhm_m2": 0.682, "conductance_per_fOhm_m2": 0.6707, "perfect_crystal's_ballistic_conductance_per_fOhm_m2": 1.24, "percent_of_channels_reflected": 45.7, "program's_estimate_of_the_k_sum's_error_in_the_conductance_percent": 0.8}, "PBEsol": {"specific_resistance_fOhm_m2": 0.652, "conductance_per_fOhm_m2": 0.6954, "perfect_crystal's_ballistic_conductance_per_fOhm_m2": 1.27, "percent_of_channels_reflected": 45.4, "program's_estimate_of_the_k_sum's_error_in_the_conductance_percent": 0.8}, "LAK": {"specific_resistance_fOhm_m2": 0.708, "conductance_per_fOhm_m2": 0.647, "perfect_crystal's_ballistic_conductance_per_fOhm_m2": 1.19, "percent_of_channels_reflected": 45.8, "program's_estimate_of_the_k_sum's_error_in_the_conductance_percent": 0.8}}, "clean_boundary's_specific_resistance_fOhm_m2": {"r²SCAN": 0.588, "PBEsol": 0.56, "LAK": 0.625}, "added_resistance_fOhm_m2": {"r²SCAN": 0.093, "PBEsol": 0.092, "LAK": 0.083}, "added_as_percent_of_the_clean": {"r²SCAN": 16, "PBEsol": 16, "LAK": 13}, "agreement": "All 3 methods with a value have it raise the resistance, by 13% to 16%.", "in_r²SCAN": {"guest's_neighbours_within_1.25_times_its_shortest_bonds_A": {"Mo": [2.54, 2.57, 2.57, 2.6, 2.6, 2.74, 2.74, 2.83, 3.16], "Ru": [3.15, 3.15]}, "widening_over_the_clean_boundary_A": -0.08, "grains'_slide_from_the_start_A": 0.08, "largest_change_in_a_distance_under_3.5_A_from_the_start_A": 0.13, "guest's_Bader_charge_e": -0.83}, "notes_on_the_results": {"doubts": ["In r²SCAN and PBEsol and LAK this cell or the clean one lacks the second, refined self-consistent run, so their difference is less sure."]}}], "the_boundary": {"about": "In r²SCAN, for the clean boundary in the periodic bicrystal. A bond joins atoms within 3.8 Å. An atom is disturbed if its neighbours lie, as a root mean square, over a tenth of the shortest bond from their places in either grain.", "lattice_constants_A": [3.151, 3.151, 3.151], "energy_J_m2": 1.951, "excess_volume_A3_per_A2": 0.21, "repeat's_area_A2": 25.3, "the_boundary's_plane_is": "a mirror", "disturbed_atoms_per_nm2": 23.7, "net_bonds_missing_per_nm2": 11.9, "shortest_distances_A": {"bicrystal": {"Mo–Mo": 2.54}, "bulk": {"Mo–Mo": 2.73}}}, "structure_at_3.95_guests_per_nm2": {"guest's_place_among_the_atoms_between_counted_from_0": 14, "repeat_in_the_plane_A": [[3.1508, 0.0, 0.0], [-1.5754, 8.0329, 0.0]], "lower_crystal": {"fills_the_heights_below_A": 3.207, "vectors_A": [[3.1508, 0.0, 0.0], [1.5754, 8.0329, 0.0], [0.0, -3.0896, 0.6179]], "atoms_A": [["Mo", 1.58, 0.002, 6.605]]}, "atoms_between_A": [["Mo", 0.005, 7.415, 3.521], ["Mo", 0.005, 4.325, 4.128], ["Mo", 0.005, 1.239, 4.756], ["Mo", 1.58, 6.18, 5.363], ["Mo", 1.58, 3.085, 5.987], ["Mo", 1.58, 0.005, 6.616], ["Mo", 0.005, 4.942, 7.209], ["Mo", 0.005, 1.858, 7.876], ["Mo", 1.58, 6.816, 8.441], ["Mo", 1.58, 3.671, 9.04], ["Mo", 1.58, 0.62, 9.752], ["Mo", 0.005, 5.593, 10.218], ["Mo", 0.005, 2.381, 11.069], ["Mo", 1.58, 7.417, 11.567], ["Ru", 1.581, 4.267, 11.809], ["Mo", 1.58, 1.146, 13.086], ["Mo", 0.005, 6.045, 13.167], ["Mo", 1.58, 4.181, 14.345], ["Mo", 1.58, 7.402, 14.756], ["Mo", 0.005, 2.37, 15.332], ["Mo", 0.005, 5.481, 16.1], ["Mo", 1.58, 0.551, 16.591], ["Mo", 1.581, 3.613, 17.3], ["Mo", 1.58, 6.733, 17.869], ["Mo", 0.005, 1.782, 18.471], ["Mo", 0.005, 4.872, 19.129], ["Mo", 0.005, 7.966, 19.716], ["Mo", 1.58, 3.013, 20.353], ["Mo", 1.58, 6.104, 20.964], ["Mo", 0.005, 1.16, 21.579], ["Mo", 0.005, 4.249, 22.208], ["Mo", 0.005, 7.341, 22.815]], "upper_crystal": {"fills_the_heights_above_A": 23.128, "vectors_A": [[-3.1508, 0.0, 0.0], [-1.5754, -8.0329, 0.0], [0.0, 3.0896, 0.6179]], "atoms_A": [["Mo", 1.58, -0.074, 19.73]]}}, "run_times": ["r²SCAN relaxation between two leads, in our DFT code (54 atoms): 13 s on one H200.", "r²SCAN relaxation of a bicrystal and its third vector, in our DFT code (126 atoms): 12 s on one H100.", "r²SCAN relaxation of a bicrystal and its third vector, in our DFT code (126 atoms): 202 s on 32 vCPUs (Intel Xeon).", "r²SCAN relaxation between two leads, in our DFT code, 2 runs (54 to 162 atoms): 12 to 22 s each on one H100.", "r²SCAN transmission in our DFT code, 2 runs (80 to 240 atoms): 122 to 353 s each on one H100.", "PBEsol transmission in our DFT code, 3 runs (80 to 240 atoms): 48 to 334 s each on one H100.", "LAK transmission in our DFT code, 2 runs (80 to 240 atoms): 152 to 516 s each on one H100.", "r²SCAN transmission in our DFT code (80 atoms): 797 s on 32 vCPUs (Intel Xeon).", "LAK transmission in our DFT code (80 atoms): 962 s on 32 vCPUs (AMD EPYC 9755).", "r²SCAN relaxation of a bicrystal and its third vector, in our DFT code, 2 runs (42 atoms): 22 to 110 s each on 16 vCPUs (AMD EPYC 9755, Intel Xeon)."]}